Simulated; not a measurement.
{"step": "Si–Si + H₂ → Si–H + H–Si", "site": "one of the stack's own Si–Si bonds", "place": "0.1 Å into the amorphous Si₄O₅N₂ from interface 2, Si(001) under Si₄O₅N₂", "stack": "Si₄O₅N₂ on Si(001)", "series": ["the reactions of one bond (at Si6–Si156, one of the stack's own Si–Si bonds) in a stack of Si₄O₅N₂ on Si(001), by the reagent"], "model": "The clean cell has 236 atoms and is 11.5 × 11.5 Å in the plane. It repeats 18 Å of Si and 11 Å of amorphous Si₄O₅N₂, with no vacuum. In the plane the Si has r²SCAN's lattice constant (a = 5.444 Å). The film is one small, fully bonded network of about 2.4 g/cm³, which stands in for the glass. The channel's atoms with one, two and three bonds to O or N number 4, 4 and 1 at interface 1, and 4, 5 and 3 at interface 2. The cell is one of 48 networks that were annealed by switching bonds under a model of springs, with six H atoms on chosen sorts of site. The learned potential PET-MAD relaxed the lowest, and r²SCAN chose among eight for a low energy, a clean gap, a small field in the channel and a usual density. The cell was aged until 47 anneals and pushes with PET-MAD proposed nothing that r²SCAN put 0.01 eV lower. r²SCAN then relaxed its atoms and its period. A real interface has many local structures, and this is only one.", "method": "Plane-wave PAW DFT in our DFT code, with waves that fade out about a cutoff of 510 eV and end at 561, the one k-point (¼, ¼, ¼) and 0.01 eV of Gaussian smearing. A model of springs sketched routes for this step, with its possible partners and the sides from which they meet. PET-MAD and another learned potential followed those, and proposed 7 routes. The meta-GGA r²SCAN took a single point at each one's top, and relaxed the ends of the lowest 5, with all atoms free in a fixed lattice. It ran a climbing-image nudged elastic band of five inner images on 3 of them, and the one with about the lowest top is given, with a preference for the named bonds and for low ends. The screened hybrid HSE06 then relaxed that route's ends and band again. The values in the double range-separated hybrid HISS are single points on HSE06's structures. The values in r²SCAN+rVV10 and the GGA RPBE are single points on r²SCAN's structures. The periodic images of each stage's fitted dipole are removed by this study's own model of layered dielectrics. Every functional's start, top and end were solved with a search for lower electronic states. This is one step at one site of one model, and another mechanism can be lower. The energies have no vibrations, tunnelling or temperature.", "known_errors": "Against 10 measured activation energies of H₂'s reaction with dangling bonds and of the H's loss, with zero-point terms, HSE06 was 0.35 eV off on average (16% of their size). That missed our marks, but beat predicting no change between like cases. The others' mean misses were: HISS 0.36 eV (17%), r²SCAN 0.39 eV (18%). At the Si and Ge of a channel, its barriers counted from H₂ in the gas were on average 0.33 eV too low (21%), and its energies to free an H atom 0.48 eV too high (18%). Some of the measured barriers count from H₂ dissolved in the oxide, which could move that first error by 0.1 eV (6%) either way. Those are all in Si, SiGe, SiC or SiO₂, and no other material's, passivant's or step's energy was checked. In 162 cases drawn at random, a wider search from another seed found a top over 0.1 eV lower in r²SCAN for 11, by up to 1.05 eV (65% of its barrier). In 124 cases, VASP's r²SCAN barrier on the same structures differed by 0.01 eV on average (0.9%).", "notes": ["In HSE06 the path passes a well of at least 0.46 eV, so it is more than one step, and only one of its tops was climbed.", "In r²SCAN the path passes a well of at least 0.25 eV, so it is more than one step, and only one of its tops was climbed."], "conventions": "The reaction energy is the end's less the start's. Each is this route's own local minimum, with the reactants or the products side by side, and their lowest form can lie well under it. Atoms keep their numbers in the clean stack, but for added ones and the site's own H, which follow those, and z runs across the layers. Each near atom is given in one periodic image, so a bond may cross the cell's edge. An IAO charge is an atom's charge in our DFT code's intrinsic atomic orbitals.", "bonds_in_HSE06": {"broken": ["Si6–Si156", "H237–H238"], "formed": ["Si6–H238", "Si156–H237"]}, "barrier_eV": {"HSE06": 2.1, "HISS": 2.31, "r²SCAN": 2.07, "r²SCAN+rVV10": 2.07, "RPBE": 1.94}, "reverse_barrier_eV": {"HSE06": 1.03, "HISS": 1.22, "r²SCAN": 0.96, "r²SCAN+rVV10": 0.94, "RPBE": 0.86}, "reaction_energy_eV": {"HSE06": 1.06, "HISS": 1.09, "r²SCAN": 1.11, "r²SCAN+rVV10": 1.13, "RPBE": 1.08}, "eV over the neutral site alone and H₂ in the gas": {"start": {"HSE06": 0.29, "HISS": 0.25, "r²SCAN": 0.24, "r²SCAN+rVV10": 0.13, "RPBE": 0.56}, "top": {"HSE06": 2.38, "HISS": 2.55, "r²SCAN": 2.31, "r²SCAN+rVV10": 2.2, "RPBE": 2.5}, "end": {"HSE06": 1.35, "HISS": 1.34, "r²SCAN": 1.34, "r²SCAN+rVV10": 1.26, "RPBE": 1.64}}, "agreement_of_the_functionals": {"spread_of_the_barrier": "0.37 eV, or 18% of HSE06's barrier", "all_give_the_reaction_energy_one_sign": true}, "paths": {"HSE06": {"distance_along_it_angstrom": [0.0, 2.24, 4.6, 6.21, 7.72, 9.33, 11.24], "uncorrected_energy_eV": [0.0, 0.39, 1.25, 0.79, 2.1, 1.99, 1.06], "lengths_angstrom": {"Si6–Si156": [2.27, 2.28, 2.29, 2.3, 2.64, 2.83, 2.81], "Si6–H238": [4.06, 2.82, 2.17, 2.83, 2.55, 1.83, 1.47], "Si156–H237": [4.14, 2.72, 2.47, 2.57, 1.71, 1.51, 1.48], "H237–H238": [0.75, 0.75, 0.76, 0.76, 1.23, 2.06, 2.19]}}, "r²SCAN": {"distance_along_it_angstrom": [0.0, 1.15, 3.56, 5.99, 7.51, 9.13, 10.99], "uncorrected_energy_eV": [0.0, 0.14, 1.14, 0.88, 2.07, 1.94, 1.11], "lengths_angstrom": {"Si6–Si156": [2.27, 2.27, 2.29, 2.3, 2.65, 2.84, 2.81], "Si6–H238": [4.04, 3.53, 2.37, 2.7, 2.55, 1.82, 1.47], "Si156–H237": [4.14, 3.26, 2.31, 2.52, 1.71, 1.51, 1.48], "H237–H238": [0.75, 0.74, 0.74, 0.75, 1.23, 2.05, 2.18]}}}, "hydrogen's_vibrations_in_r²SCAN": {"moving_atoms_with_all_others_held": ["H237", "H238"], "harmonic_modes_per_cm": {"start": [230, 306, 384, 462, 582, 4292], "top": ["703i", 560, 805, 1168, 1375, 1848], "end": [721, 738, 947, 1282, 2169, 2276], "H₂ in the gas": [4437]}, "zero_point_energy_to_add_eV": {"barrier": {"H": -0.031, "D": -0.022}, "top_over_H₂_in_the_gas": {"H": 0.08, "D": 0.06}, "reverse_barrier": {"H": -0.147, "D": -0.104}, "reaction_energy": {"H": 0.116, "D": 0.082}}}, "rates": {"about": "Estimates as (kT/h) exp(−barrier/kT), with any zero-point term above, and with no entropy or tunnelling. They are for atoms that already lie as at that end, so the supply of a reactant isn't in them. A barrier under 0.15 eV has none, nor has a path with no top between its ends, or an end that is held or that lies over a dip. The isotope ratio is from the harmonic partition functions of the modes above. An error of 0.1 eV is a factor of 18 at 125 °C, and of 6 at 400 °C.", "forward at 125 °C": {"log10_per_second": {"HSE06": -13.3, "HISS": -15.9, "r²SCAN": -12.9, "r²SCAN+rVV10": -12.9, "RPBE": -11.2}, "spread_in_decades": 4.7, "rate_over_that_with_D_for_every_moving_H": 2.5}, "forward at 400 °C": {"log10_per_second": {"HSE06": -2.3, "HISS": -3.9, "r²SCAN": -2.1, "r²SCAN+rVV10": -2.1, "RPBE": -1.1}, "spread_in_decades": 2.8, "rate_over_that_with_D_for_every_moving_H": 2.2}, "reverse at 125 °C": {"log10_per_second": {"HSE06": 1.7, "HISS": -0.7, "r²SCAN": 2.6, "r²SCAN+rVV10": 2.9, "RPBE": 3.9}, "spread_in_decades": 4.6, "rate_over_that_with_D_for_every_moving_H": 3.5}, "reverse at 400 °C": {"log10_per_second": {"HSE06": 6.5, "HISS": 5.1, "r²SCAN": 7.1, "r²SCAN+rVV10": 7.2, "RPBE": 7.8}, "spread_in_decades": 2.7, "rate_over_that_with_D_for_every_moving_H": 2.2}}, "electrons_in_HSE06": {"gap of Si, eV": 1.13, "start": {"iao_charges": {"H237": 0.04, "H238": -0.02, "Si6": 0.31, "Si156": 1.38}}, "top": {"iao_charges": {"H237": -0.01, "H238": -0.23, "Si6": 0.53, "Si156": 1.52}}, "end": {"iao_charges": {"H237": -0.22, "H238": -0.1, "Si6": 0.55, "Si156": 1.47}}}, "ends_in_HSE06": {"start": [{"atom": "H237", "bonds_angstrom": {"H238": 0.75}}, {"atom": "H238", "bonds_angstrom": {"H237": 0.75}}, {"atom": "Si6", "bonds_angstrom": {"N142": 1.763, "Si156": 2.267, "Si15": 2.269, "Si14": 2.316}, "bond_angles_degrees": [95.4, 106.5, 109.7, 110.9, 111.0, 122.0]}, {"atom": "Si156", "bonds_angstrom": {"O193": 1.614, "O220": 1.633, "N130": 1.757, "Si6": 2.267}, "bond_angles_degrees": [98.5, 104.5, 107.7, 110.5, 117.5, 118.3]}], "end": [{"atom": "H237", "bonds_angstrom": {"Si156": 1.48}}, {"atom": "H238", "bonds_angstrom": {"Si6": 1.469}}, {"atom": "Si6", "bonds_angstrom": {"H238": 1.469, "N142": 1.752, "Si14": 2.269, "Si15": 2.273}, "bond_angles_degrees": [81.1, 106.4, 113.0, 114.0, 116.9, 118.8]}, {"atom": "Si156", "bonds_angstrom": {"H237": 1.48, "O193": 1.62, "O220": 1.626, "N130": 1.745}, "bond_angles_degrees": [94.5, 102.9, 103.8, 113.6, 119.7, 119.7]}]}, "near_atoms_in_HSE06_angstrom": {"start": {"H238": [0.02, -3.45, -0.47], "H237": [-0.05, -4.06, -0.9], "Si7": [1.63, 0.28, -0.74], "O193": [0.29, 0.39, -1.67], "Si6": [-2.49, -0.26, -0.48], "Si18": [1.91, -1.76, 0.52], "Si156": [-1.07, -0.28, -2.24], "Si27": [-0.09, -1.82, 1.96], "Si14": [-2.2, 1.69, 0.74], "Si15": [-2.19, -2.08, 0.83], "O220": [-0.68, -1.73, -2.88], "O121": [-2.52, 2.49, -0.7], "N130": [-2.04, 0.65, -3.37], "N142": [-3.95, -0.03, -1.45], "O221": [-0.83, 3.0, -2.75], "Si9": [2.65, -3.69, -0.8], "O226": [2.13, -3.57, -2.34], "Si153": [-1.39, 2.12, -4.0], "Si5": [-2.73, -3.84, -0.69], "Si25": [-3.97, -1.82, 2.33], "Si181": [-3.73, 0.26, -3.17], "Si177": [-1.22, -3.11, -3.53], "N137": [-2.08, -4.03, -2.32], "Si1": [-5.48, 0.02, -0.65], "O216": [-4.08, -1.07, -4.05], "O230": [-4.37, -3.79, -0.97], "Si16": [1.91, -5.53, 0.67], "O234": [0.31, 5.36, -2.62], "O198": [-2.22, -2.76, -4.78]}, "top, those over 0.1 Å from the start": {"H238": [0.0, 0.0, 0.0], "H237": [-0.94, -0.08, -0.78], "Si7": [1.47, 0.24, -0.77], "O193": [0.53, 0.36, -2.21], "Si6": [-2.51, -0.2, -0.38], "Si156": [-0.92, -0.23, -2.49], "O220": [-0.82, -1.79, -2.85]}, "end, those over 0.1 Å from the start": {"H238": [-1.43, 0.56, -0.96], "H237": [-1.97, -1.4, -1.79], "Si7": [1.61, 0.17, -0.77], "O193": [0.33, -0.02, -1.78], "Si6": [-2.59, -0.02, -0.28], "Si156": [-1.0, -0.55, -2.53], "Si14": [-2.37, 1.88, 0.95], "Si15": [-2.15, -1.98, 0.78], "O220": [-0.43, -1.77, -3.44], "O121": [-2.59, 2.56, -0.58], "O221": [-0.81, 2.91, -2.7], "Si5": [-2.69, -3.75, -0.76], "Si177": [-1.16, -3.19, -3.73], "N137": [-1.99, -3.99, -2.38], "O216": [-4.03, -1.16, -4.01], "O230": [-4.35, -3.7, -1.02], "O198": [-2.25, -2.91, -4.91]}}, "other_routes_in_r²SCAN": ["Its top lies 0.00 eV over the given one's, and in it Si7–H237 also forms, Si156–H238 also forms and Si156–H237 doesn't change as named.", "It came to the given one's energies again."], "run_times": ["r²SCAN relaxation in our DFT code (236 atoms): 60 s on 16 vCPUs (AMD EPYC).", "r²SCAN single point with a search for lower states in our DFT code, 4 runs (236 to 238 atoms): 93 to 150 s each on 16 vCPUs (AMD EPYC).", "sketches of the reaction's routes from a model of springs: 3 s on 2 vCPUs (AMD EPYC).", "searches for saddles and their ends with a learned potential, and not DFT (238 atoms): 106 s on one shared H100.", "r²SCAN single point in our DFT code, 7 runs (238 atoms): 26 to 58 s each on 16 vCPUs (AMD EPYC, Intel Xeon).", "r²SCAN relaxation of a reaction's end in our DFT code, 12 runs (238 atoms): 58 to 176 s each on 16 vCPUs (AMD EPYC, Intel Xeon).", "search of the reaction's routes with the learned potential PET-MAD (238 atoms): 750 s on 16 vCPUs (Intel Xeon).", "r²SCAN elastic band in our DFT code, 3 runs (238 atoms): 479 to 2,252 s each on 16 vCPUs (AMD EPYC).", "HSE06 relaxation in our DFT code (236 atoms): 245 s on 16 vCPUs (AMD EPYC).", "HSE06 single point with a search for lower states in our DFT code (236 atoms): 29 s on one H200.", "HSE06 relaxation of a reaction's end in our DFT code, 2 runs (238 atoms): 488 to 513 s each on 16 vCPUs (AMD EPYC 9755, Intel Xeon).", "HSE06 elastic band in our DFT code (238 atoms): 105 s on one H100.", "HSE06 single point with a search for lower states in our DFT code, 2 runs (238 atoms): 1,024 to 2,071 s each on 32 vCPUs (Intel Xeon).", "HSE06 single point with a search for lower states in our DFT code (238 atoms): 30 s on one H100.", "HISS single point with a search for lower states in our DFT code, 3 runs (238 atoms): 909 to 1,120 s each on 32 vCPUs (AMD EPYC 9755, Intel Xeon).", "HISS single point with a search for lower states in our DFT code (236 atoms): 48 s on one H200.", "RPBE single point with a search for lower states in our DFT code, 4 runs (236 to 238 atoms): 63 to 140 s each on 16 vCPUs (AMD EPYC, Intel Xeon).", "r²SCAN+rVV10 single point with a search for lower states in our DFT code, 4 runs (236 to 238 atoms): 78 to 590 s each on 16 vCPUs (AMD EPYC, Intel Xeon).", "r²SCAN displacements of hydrogen in our DFT code, 3 runs (238 atoms): 518 to 842 s each on 16 vCPUs (Intel Xeon)."]}